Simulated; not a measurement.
{"formula": "Ca2Pt2In", "space_group": "C2/c", "property": "electric field gradients and quadrupole couplings", "method": {"name": "r²SCAN", "program": "dft", "known_error": "In our tests on 74 crystals, 83 quadrupole couplings of various elements lay typically 10% from the measured ones, and within 25% four times in five, though small ones can be far off."}, "notes": ["The gradients are for atoms at rest. Vzz is the tensor's principal value of largest size. A coupling is the size of eQVzz/h, for the isotope's tabulated quadrupole moment Q (Stone, IAEA, INDC(NDS)-0833, 2021).", "Spin–orbit coupling is left out, which can move the gradients at and beside Pt and In. In our tests it moved some heavy elements' by next to nothing, and Bi's in Bi₂Se₃ by over half."], "caution": "Some of these results are doubtful; see the notes after them.", "structure": {"cell": {"a": 10.112, "b": 5.687, "c": 8.136, "beta": 104.57}, "sites": [["Ca", "8f", 0.1488, 0.1483, 0.1488], ["Pt", "8f", 0.1364, 0.3606, 0.503], ["In", "4e", 0, 0.6512, 0.25]], "relaxed_in": "r²SCAN", "starting_structure": "a calculated one from the Materials Project"}, "values": {"sites": {"Ca": {"Vzz_1e21_V_per_m2": 2.22, "asymmetry": 0.99, "isotope": "43Ca", "quadrupole_coupling_size_MHz": 2.19, "highest_NQR_line_MHz": 0.42}, "Pt": {"Vzz_1e21_V_per_m2": null}, "In": {"Vzz_1e21_V_per_m2": -8.6, "asymmetry": 0.05, "Vzz_axis": "towards a neighbouring Pt", "isotope": "115In", "quadrupole_coupling_size_MHz": 161, "highest_NQR_line_MHz": 26.8}}}, "ground_state": {"method": "r²SCAN", "program": "dft", "energy_above_hull_meV_per_atom": 0, "magnetic_order": "none"}, "notes_on_the_results": {"notes": ["In 10²¹ V/m², Vzz comes out as +27.6 (asymmetry 0.89) at Pt. That isn't given as a value, since it's what is left of large parts that cancel, on which our codes have disagreed.", "By Löwdin's projections, In's p orbital along the axis of Vzz holds 0.84 electrons, and the two across it 0.83 each on average. These counts move charge from anions to cations, so they compare only between sites with like neighbours, and to about 0.03 electron. So small an imbalance says little about the gradient.", "At Ca, a coarser mesh of k-points may change the gradient by up to a quarter, or by 0.04 × 10²¹ V/m² where it is small.", "Where the asymmetry is near 1, Vzz's sign and axis say little."]}, "run_times": {"this_property": ["r²SCAN single point with electric field gradients, 2 runs (10 atoms): 11 s (810 k-points) and 20 s (1,920 k-points) on 16 vCPUs (AMD EPYC).", "r²SCAN single point (10 atoms, 405 k-points): 26 s on 16 vCPUs (Intel Xeon).", "Together these used 15 vCPU-minutes."]}}